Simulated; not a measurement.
{"formula": "La3SbS6", "space_group": "Cmc2_1", "property": "point defect", "of": {"defect": "interstitial H"}, "method": {"name": "r²SCAN+rVV10 supercell at one k-point, searched from several starting structures in PBEsol, corrected for its size, and set against HSE06's band edges", "program": "VASP 6.6.1, with our DFT code for the band edges and the permittivity, and pydefect 0.10.1 for the correction", "known_error": "Hydrogen's levels were 0.07 eV from measured ones on average in eight semiconductors; formation energies were 0.5 eV off for Schottky and Frenkel pairs, nearly all in halides, and a like calculation of neutral oxygen vacancies was 0.8 eV off."}, "notes": ["Charges from +1 to −1 were calculated, in a supercell of 60 atoms whose images lie 11.3 Å apart. There, at one mean-value k-point, away from Γ, VASP relaxed eleven defect structures with PBEsol, and then, with r²SCAN+rVV10, the best at each charge that the defect held. A relaxation stops, often at its first step in the second functional, once it is predicted to gain under 4 meV more in the first or 8 meV in the second, and that gain is counted. One that runs out of steps may have up to 50 meV left. The size correction (after Kumagai and Oba) uses a static permittivity of 14 to 35 by axis.", "Only its likeliest places were calculated, so a lower one may have been missed. Only the nearest neighbours are listed, so longer bonds may be left out.", "The remaining notes are on the crystal's structure and ground state.", "The gap in r²SCAN+rVV10 is typically 20 to 30% too narrow, by our tests."], "caution": "Some of these results are doubtful; see the notes after them.", "values": {"host_band_gap_eV": 1.99, "stable_charges": [1, -1], "further_charges_may_be_stable": true, "transition_levels": [{"charges": "+1/-1", "above_valence_band_eV": 0.72, "below_conduction_band_eV": 1.26}], "formation_energy_with_fermi_level_at_valence_band_top_eV": {"+1": 0.36, "-1": 1.81}, "formation_energy_with_fermi_level_in_mid_gap_eV": 0.81, "growth_for_these_energies": {"favours_the_defect": "most", "chemical_potentials_from_elements_at_0_K_eV": {"H": -0.71}, "in_equilibrium_with": ["H₂ gas at 1000 K and 1 bar"]}}, "structure": {"cell": {"a": 11.065, "b": 13.846, "c": 7.078}, "sites": [["La", "4a", 0, 0.0998, 0], ["La", "8b", 0.186, 0.3979, 0.0814], ["Sb", "4a", 0, 0.326, 0.6091], ["S", "4a", 0, 0.2699, 0.2306], ["S", "4a", 0, 0.4849, 0.8358], ["S", "8b", 0.162, 0.2412, 0.7846], ["S", "8b", 0.1638, 0.024, 0.2892]], "relaxed_in": "r²SCAN+rVV10", "starting_structure": "a calculated one from the Alexandria database"}, "ground_state": {"method": "r²SCAN+rVV10", "program": "our DFT code", "energy_above_hull_meV_per_atom": 49, "magnetic_order": "none"}, "notes_on_the_results": {"notes": ["Aligned by the mean electrostatic potential, HSE06's valence-band top lies 0.20 eV below r²SCAN+rVV10's, and its conduction-band bottom 0.27 eV above r²SCAN+rVV10's, whose gap is 1.52 eV with the supercell's settings. These values leave out spin–orbit coupling, which narrows the ground state's gap by 0.02 eV. Unless it is said below, a deep level stays put while those edges move, so its depth changes by that edge's shift.", "The level (+1/−1) is where those two charges cross, but the charge 0 may be stable between them, since the search for a trapped hole found only one that has at most a quarter of its orbital on any one atom, and whose depth this method can't give. Such a carrier can still be a small polaron that one atom shares with its neighbours. By r²SCAN or r²SCAN+rVV10, with the self-interaction taken out, most that we examined had over two thirds of their orbital on seven atoms. The charge of +1 may not be stable at all, since the state at a charge of 0 may lie lower.", "At a charge of +1, it has 1 S at 1.37 Å. At a charge of −1, it has 1 Sb at 1.76 Å and 1 La at 2.65 Å.", "At a charge of −1 at least one starting structure didn't settle, or rearranged the whole cell, and is left out. Much of the conduction-band bottom lies on La, whose 4f levels r²SCAN+rVV10 misplaces, so the defect's levels are less sure than usual.", "These further numbers aren't settled. A state at a charge of 0 isn't counted, since a carrier might trap itself more deeply. If it is counted, then by r²SCAN+rVV10's own states, at +1, 0 and −1, the metastable (0/−1) lies 0.21 eV above the valence-band top. At a charge of 0 the search for a trapped hole found one that is bound by 0.59 eV, but only 23% of it lies on its leading atom. The distortion that traps the hole costs 0.50 eV, so that its light would peak at 0.90 eV.", "H₂ is taken as no richer than at 1000 K and 1 bar, and all else is at 0 K. Steam and hydrogen's other gaseous compounds are counted only as solids at 0 K, so in a crystal that hydrogen reduces easily the true formation energy is higher. With the Fermi level less than 0.18 eV below the conduction-band bottom its energy is below zero, so it would form until it had pushed the Fermi level back."]}, "run_times": {"this_property": ["Our DFT code, r²SCAN single point (20 atoms, 16 k-points): 22 s on 4 vCPUs (AMD EPYC).", "Our DFT code, r²SCAN single point (20 atoms, 90 k-points): 33 s on 16 vCPUs (Intel Xeon).", "Our DFT code, r²SCAN single point with band energies, 2 runs (20 atoms, 16 k-points): 20 s (bands at 40 k-points) and 33 s (bands at 48 k-points) on 16 vCPUs (AMD EPYC).", "Our DFT code, HSE06 single point with band energies (20 atoms, 16 k-points, bands at 4 k-points): 3.6 min on 16 vCPUs (AMD EPYC).", "Our DFT code, r²SCAN single point with band energies (20 atoms, 36 k-points, bands at 4 k-points): 49 s on 4 vCPUs (Intel Xeon).", "Our DFT code, r²SCAN DFPT Γ-point phonons, permittivity and Born charges with their ground state (20 atoms, 32 k-points, further k-points of its own for the field's response): 68 s on 16 vCPUs (AMD EPYC).", "pydefect, finite-size charge corrections, 20 runs: 2 to 4 s each on 4 vCPUs (AMD EPYC), summing to 52 s.", "Its runs, timed or not, include those on the perfect crystal, and any on an element, but not those behind its hull of competing phases."]}}